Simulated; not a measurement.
{"formula": "RbSbBrF3", "space_group": "P-1", "property": "point defect", "of": {"defect": "O on F's site", "site": ["F", "2i", 0.2209, 0.2584, 0.6988]}, "method": {"name": "r²SCAN supercell at one k-point, searched from several starting structures in PBEsol, corrected for its size, and set against HSE06's band edges", "program": "VASP 6.6.1, with our DFT code for the band edges and the permittivity, and pydefect 0.10.1 for the correction", "known_error": "Twenty-four acceptors' levels were 0.26 eV from measured ones on average, and mostly too deep; formation energies were 0.5 eV off for Schottky and Frenkel pairs, nearly all in halides, and a like calculation of neutral oxygen vacancies was 0.8 eV off."}, "notes": ["The band edges are HSE06's, by our DFT code, 4.8 eV apart. Aligned by the mean electrostatic potential, HSE06's valence-band top lies 0.40 eV below r²SCAN's, and its conduction-band bottom 0.19 eV above r²SCAN's, whose gap is 4.18 eV with the supercell's settings. These values leave out spin–orbit coupling, which narrows the ground state's gap by 0.08 eV. Unless it is said below, a deep level stays put while those edges move, so its depth changes by that edge's shift.", "Only the nearest neighbours are listed, so longer bonds may be left out.", "The remaining notes are on the crystal's structure and ground state.", "The gap of a halide in r²SCAN is typically 25 to 35% too narrow, by our tests."], "caution": "Some of these results are doubtful; see the notes after them.", "structure": {"cell": {"a": 4.494, "b": 7.7, "c": 8.97, "alpha": 110.45, "beta": 100.04, "gamma": 104.07}, "sites": [["Rb", "2i", 0.0148, 0.189, 0.3504], ["Sb", "2i", 0.314, 0.6608, 0.2078], ["Br", "2i", 0.437, 0.2675, 0.0714], ["F", "2i", 0.2209, 0.2584, 0.6988], ["F", "2i", 0.305, 0.6232, 0.415], ["F", "2i", 0.3962, 0.9446, 0.3189]], "relaxed_in": "r²SCAN", "starting_structure": "a measured one from the Crystallography Open Database"}, "values": {"stable_charges": null, "transition_levels": null, "formation_energy_with_fermi_level_at_valence_band_top_eV": null, "formation_energy_with_fermi_level_in_mid_gap_eV": null}, "ground_state": {"method": "r²SCAN", "program": "our DFT code", "energy_above_hull_meV_per_atom": 0, "magnetic_order": "none"}, "notes_on_the_results": {"notes": ["Charges from +3 to −1 were calculated, in a supercell of 48 atoms whose images lie 9.8 Å apart. There, at one mean-value k-point, away from Γ, VASP relaxed 17 defect structures with PBEsol, and then, with r²SCAN, the best at each charge that the defect held. A relaxation stops, often at its first step in the second functional, once it is predicted to gain under 4 meV more in the first or 8 meV in the second, and that gain is counted. One that runs out of steps may have up to 50 meV left. The size correction (after Kumagai and Oba) uses a static permittivity of 5.6 to 10.1 by axis. Of three sites it is on the one that is lowest at a charge of −1, by 0.63 and 0.72 eV in PBEsol. Its other charges were started only there, and on another site its levels may differ.", "The defect's levels aren't settled, since at a charge of +3 the whole cell rearranged. Started from the same rearrangement, the perfect supercell gains nothing that matters in PBEsol, so the rearrangement is the defect's own, and reaches too far for this cell.", "The study goes on without counting those runs of the defect, so none of the numbers below is settled. That leaves no calculated state at a charge of +3, though one there may be stable. It may lie far lower, so any formation energy below may be far too high, and any charge beyond those that were calculated is a guess. As the Fermi level rises through the gap, the defect's charge goes from +1 to 0, then −1. (+1/0) isn't settled: it comes out 0.77 eV above the valence-band top and 4.00 eV below the conduction-band bottom, but would move towards the trapped hole's level by as much as that one is too deep. The crossing (+1/−1) doesn't depend on that, and lies 1.18 eV above the valence-band top. (0/−1) lies 1.58 eV above the valence-band top and 3.19 eV below the conduction-band bottom: its hole traps itself on and around one Sb (one with 3 F and 1 O neighbours). That comes from the closed shell's own orbital, counted from the band edge, which avoids the self-interaction that spreads such a carrier. This level moves with that edge, so HSE06's shift is no part of its depth. In our tests a carrier that spreads this far over its neighbours came out 0.2 to 0.3 eV too deep in a cell of the usual size. A missing state could only deepen the acceptor level.", "At a charge of −1, it has 2 Sb at 1.93 to 2.07 Å, where F had 1 Sb at 1.96 Å, and lies 0.4 Å off the site. At a charge of +1, it has 2 Sb at 1.90 to 1.98 Å, where F had 1 Sb at 1.96 Å, and lies 1.0 Å off the site, and 2 Br atoms have moved 0.9 to 1.0 Å towards the defect's site. At a charge of 0 the defect has the trapped hole. 31% of its orbital is on one Sb, with 34% in all on two Br and 16% on one O nearby. The Sb's 3 bonds to F, of 1.96 to 2.25 Å, shorten by between 0.02 and 0.23 Å, and its bond to O, of 2.07 Å, shortens by 0.04 Å. The Sb moves 0.18 Å relative to those neighbours. Of the atoms that hold it, one Br and one O close from 5.18 to 4.41 Å.", "Formation energy, not settled: 0.16 eV with the Fermi level in mid-gap (0.19 eV at the valence-band top and −2.23 eV at the conduction-band bottom), under the conditions of growth that favour the defect most, with chemical potentials, counted from the elements at 0 K, of −2.15 eV for O and −3.31 eV for F, in equilibrium with Br₂ gas at 1000 K and 1 bar, solid RbBr from the Materials Project, solid Sb₈O₁₁Br₂ from the Materials Project and solid RbSbF₄ (structure by analogy). Where the energy is below zero, the defect would form until it had moved the Fermi level.", "At a charge of 0 the defect can capture an electron from the conduction-band bottom, which frees 3.19 eV. Its luminescence isn't settled, since its levels aren't, so these numbers are only for information. The atoms then move, by 8.3 amu^½ Å in mass-weighted distance, and give 1.44 eV to phonons, so the emission peaks at 1.75 eV. Of that relaxation, 0.48 eV is the correction for the cell's size, mostly for the ions' polarisation beyond it. The motion and its forces are only those within the cell. By the forces that set off that motion, the phonons' mean energy is 42 meV, and so the Huang–Rhys factor is 35. That makes the band 0.58 eV wide at half its height in the cold, and 0.71 eV at 300 K. The two states' parabolas cross 0.53 eV up, which is the classical barrier to capture without light. Any error in HSE06's gap passes into these energies.", "At a charge of +3 at least one starting structure didn't settle, or rearranged the whole cell, and is left out.", "These further numbers aren't settled. A state at a charge of +2 isn't counted, since this method can't put a further, loosely held hole on the same footing as the trapped first one. A state at a charge of +3 isn't counted, since the whole cell rearranged. If they are counted, then by r²SCAN's own states, at +3, +2, +1, 0 and −1, without the trapped one, (+2/+1) lies 0.25 eV above the valence-band top, and the uncounted state at a charge of +3 misses being stable by 0.10 eV."]}, "run_times": {"this_property": ["Our DFT code, r²SCAN single point (12 atoms, 45 k-points): 10 s on 4 vCPUs (Intel Xeon).", "Our DFT code, r²SCAN single point (12 atoms, 168 k-points): 9 s on 16 vCPUs (AMD EPYC).", "Our DFT code, HSE06 single point with band energies (12 atoms, 24 k-points, bands at 5 k-points): 96 s on 16 vCPUs (AMD EPYC).", "Our DFT code, r²SCAN single point with band energies (12 atoms, 84 k-points, bands at 4 k-points): 15 s on 4 vCPUs (Intel Xeon).", "Our DFT code, r²SCAN DFPT Γ-point phonons, permittivity and Born charges with their ground state (12 atoms, 45 k-points, further k-points of its own for the field's response): 31 s on 16 vCPUs (AMD EPYC).", "pydefect, finite-size charge corrections, 25 runs: 2 to 4 s each on 4 vCPUs (AMD EPYC), summing to 62 s.", "Its runs, timed or not, include those on the perfect crystal, and any on an element, but not those behind its hull of competing phases."]}}